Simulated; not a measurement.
{"formula": "EuCuIn4", "space_group": "Cmcm", "property": "altermagnetism and spin splitting", "method": {"name": "r²SCAN", "program": "dft", "known_error": "Its classing of a given order agreed with a second analysis for all 137 antiferromagnets in our tests, so it is as sure as the calculated order and structure."}, "notes": ["These values belong to the calculated collinear order, which may well not be the real one, and another order would have others.", "The remaining notes are on the crystal's structure and ground state.", "r²SCAN puts Eu's filled 4f levels too high, which narrows the gap of a compound of divalent Eu or closes it, and its volume can be 5% too small.", "r²SCAN can choose the wrong magnetic order in a metal."], "values": {"is_altermagnet": false, "largest_spin_moment_within_a_sphere_μB": 6.86}, "structure": {"cell": {"a": 4.501, "b": 16.994, "c": 7.363}, "sites": [["Eu", "4c", 0, 0.3807, 0.25], ["Cu", "4c", 0, 0.7268, 0.25], ["In", "4a", 0, 0, 0], ["In", "4c", 0, 0.5721, 0.25], ["In", "8f", 0, 0.186, 0.0488]], "relaxed_in": "r²SCAN", "starting_structure": "a measured one from the Crystallography Open Database"}, "ground_state": {"method": "r²SCAN", "program": "dft", "energy_above_hull_meV_per_atom": 0, "magnetic_order": "antiferromagnetic"}, "notes_on_the_results": {"notes": ["In the calculated order, spins are opposed in all of the Eu–Eu pairs at 4.50 Å and in half at 5.48 Å. The real crystal's pattern can be another.", "It isn't an altermagnet, since a translation takes one spin's atoms to the other's, which makes the two spins' bands the same at every k-point. None of the orders that were searched is one."]}}